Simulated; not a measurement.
{"formula": "La3Ga4Al7", "space_group": "C2/m", "property": "electric field gradients and quadrupole couplings", "method": {"name": "r²SCAN", "program": "dft", "known_error": "In our tests on 74 crystals, 83 quadrupole couplings of various elements lay typically 10% from the measured ones, and within 25% four times in five, though small ones can be far off."}, "notes": ["The gradients are for atoms at rest. Vzz is the tensor's principal value of largest size. A coupling is the size of eQVzz/h, for the isotope's tabulated quadrupole moment Q (Stone, IAEA, INDC(NDS)-0833, 2021). A site's number counts its element's sites in the structure's order."], "caution": "Some of these results are doubtful; see the notes after them.", "values": {"sites": {"La1": {"Vzz_1e21_V_per_m2": -1.79, "asymmetry": 0.0, "isotope": "139La", "quadrupole_coupling_size_MHz": 8.89, "highest_NQR_line_MHz": 1.91}, "La2": {"Vzz_1e21_V_per_m2": 3.88, "asymmetry": 0.65, "isotope": "139La", "quadrupole_coupling_size_MHz": 19.3, "highest_NQR_line_MHz": 3.96}, "Ga1": {"Vzz_1e21_V_per_m2": 4.29, "asymmetry": 0.86, "isotope": "69Ga", "quadrupole_coupling_size_MHz": 17.7, "highest_NQR_line_MHz": 9.91}, "Ga2": {"Vzz_1e21_V_per_m2": 2.52, "asymmetry": 0.38, "isotope": "69Ga", "quadrupole_coupling_size_MHz": 10.4, "highest_NQR_line_MHz": 5.34}, "Al1": {"Vzz_1e21_V_per_m2": 2.04, "asymmetry": 0.53, "Vzz_axis": "along c", "isotope": "27Al", "quadrupole_coupling_size_MHz": 7.23, "highest_NQR_line_MHz": 2.07}, "Al2": {"Vzz_1e21_V_per_m2": -1.46, "asymmetry": 0.88, "Vzz_axis": "along c", "isotope": "27Al", "quadrupole_coupling_size_MHz": 5.19, "highest_NQR_line_MHz": 1.4}, "Al3": {"Vzz_1e21_V_per_m2": 0.65, "asymmetry": 0.03, "Vzz_axis": "at 65° to its shortest bond (to Ga)", "isotope": "27Al", "quadrupole_coupling_size_MHz": 2.31, "highest_NQR_line_MHz": 0.694}, "Al4": {"Vzz_1e21_V_per_m2": -1.43, "asymmetry": 0.8, "Vzz_axis": "at 58° to its shortest bond (to Ga)", "isotope": "27Al", "quadrupole_coupling_size_MHz": 5.07, "highest_NQR_line_MHz": 1.38}}}, "structure": {"cell": {"a": 16.401, "b": 4.367, "c": 10.017, "beta": 126.72}, "sites": [["La", "2a", 0, 0, 0], ["La", "4i", 0.3175, 0, 0.3141], ["Ga", "4i", 0.1341, 0, 0.8595], ["Ga", "4i", 0.3355, 0, 0.7118], ["Al", "2c", 0, 0, 0.5], ["Al", "4i", 0.146, 0, 0.4164], ["Al", "4i", 0.3326, 0, 0.9727], ["Al", "4i", 0.4949, 0, 0.7124]], "relaxed_in": "r²SCAN", "starting_structure": "a calculated one from the Alexandria database"}, "ground_state": {"method": "r²SCAN", "program": "dft", "energy_above_hull_meV_per_atom": 33, "magnetic_order": "none"}, "notes_on_the_results": {"notes": ["By Löwdin's projections, Al1's p orbital along the axis of Vzz holds 0.55 electrons, and the two across it 0.68 each on average; Al2's p orbital along the axis of Vzz holds 0.74 electrons, and the two across it 0.64 each on average; Al4's p orbital along the axis of Vzz holds 0.77 electrons, and the two across it 0.65 each on average. These counts move charge from anions to cations, so they compare only between sites with like neighbours, and to about 0.03 electron. In our tests an imbalance of under 0.2 electron followed the gradient poorly.", "At La1, La2, Ga1 and Ga2, a coarser mesh of k-points may change the gradient by up to a quarter, or by 0.04 × 10²¹ V/m² where it is small.", "Where the asymmetry is near 1, Vzz's sign and axis say little."]}, "run_times": {"this_property": ["r²SCAN single point with electric field gradients, 2 runs (14 atoms): 12 s (324 k-points) and 24 s (675 k-points) on 16 vCPUs (AMD EPYC).", "r²SCAN single point (14 atoms, 324 k-points): 17 s on 16 vCPUs (AMD EPYC).", "Together these used 14 vCPU-minutes."]}}